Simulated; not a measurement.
{"formula": "CoMnTe6", "space_group": "R-3", "property": "altermagnetism and spin splitting", "method": {"name": "r²SCAN", "program": "dft", "known_error": "Its classing of a given order agreed with a second analysis for all 137 antiferromagnets in our tests, so it is as sure as the calculated order and structure."}, "notes": ["These values belong to the calculated collinear order, which may well not be the real one, and another order would have others.", "In the calculated order, spins are opposed in all of the Mn–Mn pairs at 6.50 Å and in none at 6.88 Å. The real crystal's pattern can be another.", "The values leave out spin–orbit coupling.", "The remaining notes are on the crystal's structure and ground state.", "r²SCAN can give a metal moments that are too large, or that the real one lacks, and can choose the wrong order."], "structure": {"cell": {"a": 6.876, "c": 15.437}, "sites": [["Co", "3a", 0, 0, 0], ["Mn", "3b", 0, 0, 0.5], ["Te", "18f", 0.0412, 0.3337, 0.7537]], "relaxed_in": "r²SCAN", "starting_structure": "a calculated one from the Alexandria database"}, "values": {"is_altermagnet": false, "largest_spin_moment_within_a_sphere_μB": 4.12}, "ground_state": {"method": "r²SCAN", "program": "dft", "energy_above_hull_meV_per_atom": 143, "magnetic_order": "antiferromagnetic"}, "notes_on_the_results": {"notes": ["It isn't an altermagnet, since a translation takes one spin's atoms to the other's, which makes the two spins' bands the same at every k-point. None of the orders that were searched is one."]}}